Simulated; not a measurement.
{"formula": "Sr2YPt4Sn3", "space_group": "P-4m2", "property": "electric field gradients and quadrupole couplings", "method": {"name": "r²SCAN", "program": "dft", "known_error": "These runs use's own PAW data, which differ from the ground state's."}, "notes": ["The gradients are for atoms at rest. Vzz is the tensor's principal value of largest size. A coupling is the size of eQVzz/h, for the isotope's tabulated quadrupole moment Q (Stone, IAEA, INDC(NDS)-0833, 2021). A site's number counts its element's sites in the structure's order.", "Spin–orbit coupling is left out, which can move the gradients at and beside Pt and Sn. In our tests it moved some heavy elements' by next to nothing, and Bi's in Bi₂Se₃ by over half."], "caution": "Some of these results are doubtful; see the notes after them.", "values": {"sites": {"Sr": {"Vzz_1e21_V_per_m2": 2.12, "asymmetry": 0.1, "isotope": "87Sr", "quadrupole_coupling_size_MHz": 15.7, "highest_NQR_line_MHz": 2.61}, "Y": {"Vzz_1e21_V_per_m2": 7.38, "asymmetry": 0.0}, "Pt1": {"Vzz_1e21_V_per_m2": 10.5, "asymmetry": 0.0, "Vzz_axis": "along c"}, "Pt2": {"Vzz_1e21_V_per_m2": 5.52, "asymmetry": 0.0, "Vzz_axis": "along c"}, "Pt3": {"Vzz_1e21_V_per_m2": 36.3, "asymmetry": 0.28, "Vzz_axis": "at right angles to c"}, "Sn1": {"Vzz_1e21_V_per_m2": 7.09, "asymmetry": 0.0}, "Sn2": {"Vzz_1e21_V_per_m2": -4.43, "asymmetry": 0.23}}}, "structure": {"cell": {"a": 4.645, "c": 11.096}, "sites": [["Sr", "2g", 0, 0.5, 0.2706], ["Y", "1a", 0, 0, 0], ["Pt", "1c", 0.5, 0.5, 0.5], ["Pt", "1d", 0, 0, 0.5], ["Pt", "2g", 0, 0.5, 0.8571], ["Sn", "1b", 0.5, 0.5, 0], ["Sn", "2g", 0, 0.5, 0.6203]], "relaxed_in": "r²SCAN", "starting_structure": "a calculated one from the Alexandria database"}, "ground_state": {"method": "r²SCAN", "program": "dft", "energy_above_hull_meV_per_atom": 55, "magnetic_order": "none"}, "notes_on_the_results": {"notes": ["By Löwdin's projections in the DFT code, Pt1's d orbitals hold 9.14 electrons, and dxy + dx²−y² − (dxz + dyz)/2 − dz² is −0.04, with z along the axis of Vzz; Pt2's d orbitals hold 9.14 electrons, and dxy + dx²−y² − (dxz + dyz)/2 − dz² is −0.02, with z along the axis of Vzz; Pt3's d orbitals hold 9.09 electrons, and dxy + dx²−y² − (dxz + dyz)/2 − dz² is −0.01, with z along the axis of Vzz. These counts move charge from anions to cations, so they compare only between sites with like neighbours, and to about 0.03 electron. A positive imbalance makes Vzz more positive, but uneven p orbitals, which aren't counted, often outweigh it.", "The gradient at Pt1, Pt2 and Pt3 is what is left of large parts that cancel.", "At Sr, Y, Sn1 and Sn2, a coarser mesh of k-points may change the gradient by up to a quarter, or by 0.04 × 10²¹ V/m² where it is small.", "We haven't compared a gradient at Pt1, Pt2 and Pt3 with measurement, so the known error doesn't cover it."]}, "run_times": {"this_property": ["r²SCAN single point with electric field gradients (10 atoms, 1,620 k-points): 2.9 min on 4 vCPUs (Intel Xeon).", "r²SCAN single point with electric field gradients on a coarser k-mesh as a check (10 atoms, 768 k-points): 2.2 min on 4 vCPUs (Intel Xeon).", "r²SCAN single point (10 atoms, 384 k-points): 56 s on 4 vCPUs (AMD EPYC).", "Together these used 24 vCPU-minutes."]}}